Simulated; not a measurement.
{"step": "ZrI4* + AlH2* → AlH2I* + ZrI3*", "face": "D0₂₃-ZrAl₃(110)", "about": "Part of a network of reactions for the thermal atomic layer deposition of ZrAl3 on itself. The slab was cut from the crystal at rev-vdW-DF2's lattice (a = 4.007, c = 17.296 Å), and is 8.6 Å thick, with its lowest 57% of atoms held and Al outermost. In rev-vdW-DF2 it had the lowest surface energy of 26 endings of 5 low-index faces that aren't polar, each in its smallest cell, at chemical potentials midway between those of the film's equilibria with its two neighbouring solids. In rev-vdW-DF2's tests of this slab with Cl, CO and an adatom, a finer k-mesh than the energies' moved an energy of adsorption by up to 0.03 eV (1.9%), a wider cell (where the site was the same) by 0.01 eV (0.7%), and more held layers by 0.05 eV (3.6%), where the percentages are of those energies' mean size. The film is taken to be this form of the crystal, though it may grow in another, or be amorphous.", "method": "Plane-wave PAW DFT in our DFT code. rev-vdW-DF2 made the structures and vibrations, from starts that learned potentials proposed, and r²SCAN+rVV10, optB88-vdW and RPBE are single points on those structures. optB88-vdW is close kin to rev-vdW-DF2, so their agreement shows little, and RPBE has no dispersion, so it binds large fragments too weakly. A star marks what is adsorbed. Each fragment is alone in its cell on a clean face, where a film that grows is crowded and rough. Energies are electronic, with no zero-point energy unless they say so. The slab is Al66Zr18, with its lowest 48 atoms held, in a cell of 1.47 nm² by 25 Å, with a dipole correction. Its k-mesh is 2×2 shifted for structures and 3×3 shifted for energies, which are extrapolated from a Gaussian smearing of 0.2 eV. Each energy had a search for lower electronic states. rev-vdW-DF2's also tested for a magnet, and the other methods have spin only where it found one. Wavenumbers are with the slab held still, so by the reduced mass the stretch of a bond to one of its atoms is too low, by up to about half where that atom is much the lighter. Reactants and products are each at their lowest found, and apart, from runs that aren't among those timed here. For a metal complex that any cycle doses, a whole silane, H2, O2, O3 and N2O, that is only among the forms in which it lands from the gas. Atoms count as bonded within 1.22 times the sum of their covalent radii plus 0.1 Å, and hollows of different stacking aren't told apart.", "search": "The learned potential PET-MAD began 18 scans and 40 guesses with the bonds half made, and refined the lowest, which it also tried at 24 other places. Another learned potential climbed from 32 copies of the lowest tops. DFT tried 4 of the lowest paths, and a lower one may exist. Moves between sites and conformers are taken to be faster than the step. One calculator jumped between all these structures, which is the likely cause of any warning on its trajectory's energy.", "known_errors": ["Against 15 barriers of small molecules on Ru, Rh, Ir and NiAl, derived from measurements (three are those of functionals that match molecular beams, one of them RPBE), the mean absolute error was 0.41 eV (46% of the mean size) in rev-vdW-DF2, 0.50 (55%) in r²SCAN+rVV10, 0.35 (39%) in optB88-vdW and 0.16 (18%) in RPBE. On average rev-vdW-DF2 put the 7 from the gas 0.56 eV (77%) too low, the 5 splittings on the surface 0.29 eV (31%) too low and the 3 recombinations 0.28 eV (22%) too high. In rev-vdW-DF2, 29 differences between them of over 0.2 eV (0.87 on average) were 58% off, and 86% had the right sign. So rev-vdW-DF2 missed our pass mark (0.2 eV and 25%, with differences under 50% off and 85% right in sign). RPBE met it. Trends between faces are barely tested. No measured case had a halogen, a precursor or a large ligand, or was on Mo or a silicide.", "In all 26 whole reactions that were checked against tabulated enthalpies (of metal halides, carbonyls and RuO₄), all four methods put the way from the gaseous precursor to the film too far uphill, by a mean 1.6 to 1.9 eV a molecule (47% to 57% of the mean size). Their spread doesn't show this error, and how it's shared among the steps is unknown.", "A random 162 steps were searched again on PET-MAD alone, about three times as hard and from another seed. In rev-vdW-DF2 its top was over 0.1 eV lower (about 14% of a typical barrier) in 24, and that much higher in 11. Only 10 of the lower ones were converged saddles that lead to the products, and those were at most 0.5 eV lower.", "As a test of the program alone, VASP made r²SCAN+rVV10 single points on the same structures for 1099 steps of smaller fragments without spin. Its barriers differed from our DFT code's by a mean 0.004 eV (0.6% of their mean size), and by at most 0.03."], "outcome": "The top is a saddle that was converged on DFT's forces, with a negative curvature along its mode. DFT relaxations from its two sides gave the structures before and after it. Those could stop at 0.05 eV/Å, so either may be a shelf and no true minimum.", "top_above_the_reactants_eV": {"rev-vdW-DF2": 0.86, "r²SCAN+rVV10": 1.02, "optB88-vdW": 0.86, "RPBE": 0.99, "range": "0.16 eV, 17% of their mean size (0.16 eV without RPBE)"}, "reaction_energy_eV": {"rev-vdW-DF2": 0.03, "r²SCAN+rVV10": 0.01, "optB88-vdW": 0.01, "RPBE": -0.19, "range": "0.22 eV, of values near zero (0.02 eV without RPBE)", "signs": "too near zero to tell"}, "rates": {"about": "By transition-state theory, at kT/h over the highest in free energy of the top and the two sides, with no tunnelling, diffusion or count of equivalent paths. Where two fragments meet, a constant is per site, and is to be multiplied by both coverages. The adsorbate's atoms vibrate harmonically on a rigid slab, with imaginary modes and those under 50 cm⁻¹ raised to that, which understates the entropy of what is loosely bound.", "°C": [200, 300, 400], "forward": {"rev-vdW-DF2_zero_point_change_to_the_top_eV": -0.02, "rev-vdW-DF2_prefactor_over_the_top_at_300_°C_per_s": "4.9e+12", "log10_rate_constant_per_s": {"rev-vdW-DF2": [3.7, 5.3, 6.4], "r²SCAN+rVV10": [2.0, 3.9, 5.2], "optB88-vdW": [3.7, 5.3, 6.4], "RPBE": [2.4, 4.2, 5.5], "range": [1.7, 1.4, 1.2], "range_without_RPBE": [1.7, 1.4, 1.2]}}, "backward": {"rev-vdW-DF2_zero_point_change_to_the_top_eV": -0.04, "rev-vdW-DF2_prefactor_over_the_top_at_300_°C_per_s": "3.7e+12", "log10_rate_constant_per_s": {"rev-vdW-DF2": [4.2, 5.7, 6.8], "r²SCAN+rVV10": [2.2, 4.1, 5.4], "optB88-vdW": [3.9, 5.5, 6.6], "RPBE": [0.4, 2.6, 4.1], "range": [3.8, 3.1, 2.7], "range_without_RPBE": [2.0, 1.6, 1.4]}}}, "in_rev-vdW-DF2": {"apart": {"ZrI4*": "Zr to 4 Al and 1 Zr; I to 1 Al (×4)", "AlH2*": "Al to 3 Al and 1 Zr; H to 1 Al", "AlH2I*": "Al to 2 Al and 1 Zr; H to 1 Al (×2)", "ZrI3*": "Zr to 5 Al; I to 1 Al (×3)"}, "along_the_path": {"before": {"eV_against_the_top_on_the_structures_mesh": -0.41, "parting_Zr1–I4_Å": 2.9, "forming_I4–Al6_Å": 5.74, "bonded": "Zr to 4 Al and 1 Zr; I to 1 Al (×4); Al to 3 Al and 1 Zr; H to 1 Zr"}, "top": {"eV_against_the_top_on_the_structures_mesh": 0.0, "parting_Zr1–I4_Å": 3.77, "forming_I4–Al6_Å": 2.83, "bonded": "Zr to 5 Al and 1 Zr; I to 1 Al (×3); I to 2 Al; Al to 2 Al and 1 Zr; H to 1 Al and 1 Zr"}, "after": {"eV_against_the_top_on_the_structures_mesh": -0.12, "parting_Zr1–I4_Å": 5.02, "forming_I4–Al6_Å": 2.73, "bonded": "Zr to 4 Al and 1 Zr; I to 1 Al (×4); Al to 1 Al and 1 Zr; H to 1 Zr"}}, "at_the_top": {"bonds_to_the_slab_Å": {"Zr1–Al(s)": [2.84, 3.01, 3.35, 3.45, 3.46], "Zr1–Zr(s)": [3.06], "I2–Al(s)": [2.77], "I3–Al(s)": [2.88], "I4–Al(s)": [2.84], "I5–Al(s)": [2.84, 3.02], "Al6–Al(s)": [2.57, 3.12], "Al6–Zr(s)": [2.96], "H8–Al(s)": [2.0], "H8–Zr(s)": [2.02]}, "own_bonds_Å": {"Zr1–I2": 2.96, "Zr1–I3": 2.9, "Zr1–I5": 2.98, "I4–Al6": 2.83, "Al6–H7": 1.6, "Al6–H8": 1.79}, "bader_charge_e": -1.83, "bader_charges_e": {"Zr1": 1.18, "I2": -0.64, "I3": -0.61, "I4": -0.72, "I5": -0.63, "Al6": 1.11, "H7": -0.69, "H8": -0.83}, "work_function_eV": {"clean": 4.21, "with_it": 4.41}, "d_band_centre_of_the_bonded_atoms_when_clean_eV": 1.24, "largest_move_of_a_slab_atom_Å": 0.19, "wavenumbers_cm-1": "30i 24 29 40 48 59 64 67 70 76 81 95 119 146 150 161 180 238 361 452 495 988 1263 1811", "structure_Å": "Zr1 0.00 0.00 1.50; I2 0.32 2.66 2.78; I3 2.62 -0.55 2.60; I4 -1.14 -3.42 2.58; I5 -2.83 0.19 2.43; Al6 -3.63 -4.14 1.43; H7 -4.72 -3.95 2.58; H8 -3.65 -2.61 0.50; Zr(s) 0.30 0.72 -1.47; Al(s) -1.65 -1.30 -1.25; Al(s) -0.20 3.16 0.10; Al(s) -2.19 1.28 -0.11; Al(s) 2.91 0.17 -0.16; Al(s) 0.98 -1.96 -0.31; Al(s) -0.99 -3.88 -0.22; Al(s) -4.23 -0.78 -0.07; Zr(s) -3.67 -3.29 -1.40; Al(s) -3.03 -6.04 -0.20"}}, "run_times": ["a search for a fragment's poses with the learned potential PET-MAD (89 atoms): 1,055 s on 16 vCPUs (Intel Xeon).", "a search for a step's saddles with the learned potential PET-MAD (92 atoms): 1,446 s on 16 vCPUs (Intel Xeon).", "rev-vdW-DF2 search for a saddle and its ends in our DFT code, with the learned potential PET-MAD choosing the steps, 2 runs (92 atoms): 1,194 to 1,503 s each on 16 vCPUs (Intel Xeon).", "rev-vdW-DF2 relaxation of a slab in our DFT code (84 atoms): 34 s on 16 vCPUs (Intel Xeon).", "rev-vdW-DF2 single point on a slab in our DFT code, with a search for lower electronic states, 3 runs (84 to 92 atoms): 63 to 447 s each on 16 vCPUs (AMD EPYC, Intel Xeon).", "r²SCAN+rVV10 single point on a slab in our DFT code, with a search for lower electronic states, 2 runs (84 to 92 atoms): 99 to 279 s each on 16 vCPUs (AMD EPYC, Intel Xeon).", "optB88-vdW single point on a slab in our DFT code, with a search for lower electronic states, 2 runs (84 to 92 atoms): 50 to 56 s each on 16 vCPUs (AMD EPYC, Intel Xeon).", "RPBE single point on a slab in our DFT code, with a search for lower electronic states, 2 runs (84 to 92 atoms): 31 to 55 s each on 16 vCPUs (AMD EPYC).", "searches for saddles and their ends with a learned potential, and not DFT (92 atoms): 21 s on one shared H100.", "rev-vdW-DF2 force constants of an adsorbate by finite differences in our DFT code, 2 runs (92 atoms): 209 to 390 s each on 16 vCPUs (AMD EPYC, Intel Xeon)."]}